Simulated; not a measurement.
{"formula": "Cr3Si", "space_group": "Pm-3n", "property": "relaxed structure and ground state", "method": {"name": "r²SCAN+rVV10", "program": "dft", "in_general": "The crystal is relaxed with density functional theory in a plane-wave PAW code, using r²SCAN+rVV10, with spin. That is r²SCAN, a meta-GGA functional, with the nonlocal rVV10 term for dispersion forces. DFT starts from a learned potential's guess (PET-MAD or PET-OMat) where that lies near the starting structure, and from the starting structure too where the guess goes far. A few collinear magnetic orders are tried wherever a moment survives, and the relaxation keeps the starting symmetry unless such an order lowers it. All this is at 0 K, for perfectly ordered crystals, without zero-point energy, spin–orbit coupling or a Hubbard U.", "caveats": ["In our tests, without rVV10, r²SCAN made most magnetic metals' net moments too large, a few by over half. A weak moment can be several times too large, and even a large one may not be real.", "r²SCAN puts the magnetic metals Cr, Fe and Co too low in energy beside many of their compounds, so one that has been made can seem unstable, most of all where that element is among its competing phases. In our tests, the formation energies of CoSb, Co₂P, Zr₂Co, HfCo₂, FeGe, FeSi and Cr₃Si lay about 0.1 to 0.2 eV per atom above measured ones, but those of Pt's alloys with Cr or Fe (CrPt₃, FePt, FePt₃ and Fe₃Pt) lay about as far below."]}, "notes": ["r²SCAN puts the magnetic metals Cr, Fe and Co too low in energy beside many of their compounds, so one that has been made can seem unstable, most of all where that element is among its competing phases. In our tests, the formation energies of CoSb, Co₂P, Zr₂Co, HfCo₂, FeGe, FeSi and Cr₃Si lay about 0.1 to 0.2 eV per atom above measured ones, but those of Pt's alloys with Cr or Fe (CrPt₃, FePt, FePt₃ and Fe₃Pt) lay about as far below.", "In our tests, without rVV10, r²SCAN made most magnetic metals' net moments too large, a few by over half. A weak moment can be several times too large, and even a large one may not be real."], "values": {"volume_Å3_per_atom": 11.32, "density_g_per_cm3": 6.75, "formation_energy_eV_per_atom": -0.183, "cohesive_energy_eV_per_atom": 4.2, "band_gap_eV": 0.0, "magnetic_order": "antiferromagnetic", "net_spin_moment_μB_per_formula_unit": 0.0, "largest_atomic_spin_moment_μB": 0.86}, "structure": {"cell": {"a": 4.491}, "sites": [["Cr", "6c", 0.25, 0, 0.5], ["Si", "2a", 0, 0, 0]], "relaxed_in": "r²SCAN+rVV10", "starting_structure": "a measured one from the Crystallography Open Database", "before_relaxation": {"space_group": "Pm-3n", "cell": {"a": 4.555}, "sites": [["Cr", "6c", 0.25, 0, 0.5], ["Si", "2a", 0, 0, 0]]}}, "measured": ["Measured at an unlisted temperature: a = 4.555 Å (Arkiv foer Kemi, Mineralogi och Geologi, A 11, 1, 1933; COD 1010032). Cells that old were often given in kX units, and so may be 0.2% too short. The relaxed volume is 4.2% smaller."], "notes_on_the_results": {"notes": ["Relaxed Cr₃Si: space group Pm-3n, 8 atoms in the primitive cell, 11.32 Å³ per atom, 6.75 g/cm³", "Neighbours: Cr has 10 Cr (2 at 2.25 and 8 at 2.75 Å) and 4 Si at 2.51 Å. Si has 12 Cr at 2.51 Å [icosahedron]. The shortest Si–Si distance is 3.89 Å.", "Formation energy: −0.183 eV per atom, from antiferromagnetic bcc Cr (space group Im-3m) and Si (space group Fd-3m).", "Cohesive energy: 4.20 eV per atom, from free atoms. The elements' own are Cr 3.75, Si 4.82. The calculated values leave out spin–orbit coupling, which hardly changes the cohesive energy of this crystal, though the value then rounds to 4.19. That estimate has only the changes in the elements' own cohesive energies.", "Magnetism: antiferromagnetic, with no net moment. Spins are opposed in all of the Cr–Cr pairs at 2.25 Å and in half at 2.75 Å. The spins form alternating (111) layers, 1.3 Å apart. The moments within atomic spheres, whose radii are about 0.4 of each atom's shortest bond and so grow with it, are Cr ±0.86 μB. DFT often gives a metal weak moments that the real one lacks, so these may not be real.", "This is the lowest state found from 18 collinear starts. On the structure relaxed from parallel spins, rougher runs with fewer k-points give the states these energies in meV per Cr, by the share of Cr–Cr pairs that are opposed: this order (all at 2.24 Å, half at 2.74 Å and none at 4.47 Å), −2.6; all at 2.24 Å and none at 4.47 Å (0.7 μB on only 1/3 of the Cr), −1.3; all at 2.24 Å and 2/3 at 4.47 Å (0.6 μB on only 1/3 of the Cr), −0.3; no moments, 0. With each relaxed and with the full k-points, this state lies 4.7 meV per Cr below the state without moments.", "This order strains the crystal by up to 0.3%, which is averaged out in the structure above.", "Band gap (r²SCAN+rVV10): none, so it is a metal. The density of states at the Fermi level, averaged over about 0.1 eV, is 0.58 per eV per atom."]}, "run_times": {"this_calculation": ["r²SCAN+rVV10 single point, 15 runs (8 atoms): from 5 s (500 k-points, light settings) to 85 s (500 k-points, spin-polarised, light settings) on 4 vCPUs, summing to 9.3 min.", "r²SCAN+rVV10 single point, 8 runs (spin-polarised): from 15 s (16 atoms, 250 k-points, light settings) to 41 s (8 atoms, 1,024 k-points) on 16 vCPUs, summing to 3.4 min.", "r²SCAN+rVV10 relaxation, 2 runs (8 atoms, 500 k-points, 4 steps): 19 to 54 s each on 4 vCPUs.", "r²SCAN+rVV10 relaxation, 6 runs: from 11 s (16 atoms, 6×6×6 k-mesh, 4 steps) to 2.8 min (8 atoms, 500 k-points, spin-polarised, 11 steps) on 16 vCPUs, summing to 8.7 min.", "r²SCAN+rVV10 single point with band energies (8 atoms, 1,024 k-points, bands at 301 k-points, spin-polarised): 47 s on 16 vCPUs (AMD EPYC).", "Together these used 4.1 vCPU-hours."]}}